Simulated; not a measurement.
{"formula": "Mn3CoRu2As3", "space_group": "Amm2", "property": "magnetic ground state among collinear orders", "method": {"name": "r²SCAN", "program": "dft", "known_error": "On metals of V to Ni other than oxides and halides in our tests, it told rightly whether a magnet has a net moment or is an antiferromagnet in 82 of 96, made strong magnets' net moments 14% too large on average, and gave moments to 13 of 22 that have no magnetic order. Its competing phases and elements may have used any of our builds. Put on one zero, their energies agreed within 0.13 meV per atom in nine of ten, but about one magnetic run in fifty ended in another state."}, "notes": ["The moments are spins alone, and a site's is that within a sphere whose radius is about 0.4 of its atom's shortest bond.", "A label such as Mn1 counts that element's sites, in the structure's order.", "Moments that are too large can reverse the polarisation's sign, as they do in iron.", "r²SCAN puts the magnetic metals Cr, Fe and Co too low in energy beside many of their compounds, so one that has been made can seem unstable, most of all where that element is among its competing phases.", "In our tests r²SCAN made most magnetic metals' net moments too large, a few by over half. A weak moment can be several times too large, and even a large one may not be real.", "r²SCAN's large moments on Mn made several metals' volumes over 5% too large in our tests."], "caution": "Some of these results are doubtful; see the notes after them.", "structure": {"cell": {"a": 3.652, "b": 11.151, "c": 6.273}, "sites": [["Mn", "2a", 0, 0, 0], ["Mn", "4d", 0, 0.2085, 0.3958], ["Co", "2b", 0.5, 0, 0.3357], ["Ru", "4e", 0.5, 0.1275, 0.7174], ["As", "2a", 0, 0, 0.5735], ["As", "4e", 0.5, 0.1616, 0.102]], "relaxed_in": "r²SCAN", "starting_structure": "a calculated one, made by putting other elements into a structure from the Materials Project or the Crystallography Open Database and relaxing it with the learned potential PET-OMat"}, "values": {"magnetic_order": "ferromagnetic", "kind_of_order_is_decided_in_this_method": true, "net_moment_μB_per_formula_unit": 11.53, "magnetisation_T": 1.05, "site_moments_μB": {"Mn1": 3.82, "Mn2": 3.78, "Co": -0.08, "Ru": 0.15, "As2": -0.08}, "spin_polarisation_at_fermi_level_percent": -41, "list_of_orders": [{"order": "parallel spins", "energy_meV_per_magnetic_atom": 0}, {"order": "spins opposed in none of the Mn2–Mn2 pairs at 3.27 Å, none of the Mn1–Mn2 pairs at 3.32 Å and half of the Mn1–Mn1 pairs at 3.65 Å", "energy_meV_per_magnetic_atom": 23}, {"order": "spins opposed in all of the Mn2–Mn2 pairs at 3.27 Å, none of the Mn1–Mn2 pairs at 3.32 Å and none of the Mn1–Mn1 pairs at 3.65 Å", "energy_meV_per_magnetic_atom": 40}]}, "ground_state": {"method": "r²SCAN", "program": "dft", "energy_above_hull_meV_per_atom": 30}, "notes_on_the_results": {"notes": ["By their coarse meshes of k-points, the list's energies can be several meV off.", "The polarisation is averaged over about 0.1 eV, and is negative since it favours the minority spin.", "This is the lowest state found from ten collinear starts. The list's distances and energies, per Mn, are from rougher runs with fewer k-points, on the structure relaxed from parallel spins. With the two compared states relaxed and with the full k-points, the best other state of short period (spins opposed in all of the Mn2–Mn2 pairs at 3.27 Å, none of Mn1–Mn2 at 3.32 Å and none of Mn1–Mn1 at 3.65 Å) lies 30 meV per Mn higher. An order that turns over less often, as with two layers up and two down, or unevenly, as with one spin in four, lies closer to parallel spins, at +19.3 meV per Mn with the full k-points, but isn't counted as the best other state. The list leaves out further states, from +51 up."]}}